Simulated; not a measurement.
{"formula": "TiRhAs", "space_group": "F-43m", "property": "effective masses", "method": {"name": "r²SCAN without spin–orbit coupling or phonons, as the bare bands' conductivity masses, averaged over each edge's carriers at 300 K", "program": "The DFT code and BoltzTraP2 26.3.1", "known_error": "We have no test on the edges of a gap that may lie between d levels, whose masses depend strongly on the functional."}, "notes": ["The distance to the next band is the least at one k-point, among the states within 0.1 eV of the edge.", "Spin–orbit coupling splits a degenerate valence top, and in our tests on nine cubic crystals made the holes' density-of-states mass 1.8 times lighter."], "structure": {"cell": {"a": 5.856}, "sites": [["Ti", "4a", 0, 0, 0], ["Rh", "4c", 0.25, 0.25, 0.25], ["As", "4b", 0.5, 0.5, 0.5]], "relaxed_in": "r²SCAN", "starting_structure": "a calculated one from the Open Quantum Materials Database"}, "values": {"electron_mass_mₑ": 0.67, "electron_density_of_states_mass_mₑ": 1.4, "effective_density_of_conduction_states_at_300_K_per_cm3": 4.2e+19, "conduction_bottom_at": "X", "distance_to_the_next_conduction_band_eV": 0.27, "hole_mass_mₑ": 0.79, "hole_density_of_states_mass_mₑ": 2.6, "effective_density_of_valence_states_at_300_K_per_cm3": 1e+20, "valence_top_at": "Γ", "distance_to_the_next_valence_band_eV": 0.0}, "ground_state": {"method": "r²SCAN", "program": "dft", "energy_above_hull_meV_per_atom": 0, "magnetic_order": "none"}, "notes_on_the_results": {"notes": ["Three bands meet at the valence top.", "The remaining notes are on the crystal's structure and ground state.", "At its size, the gap in r²SCAN is typically 20 to 40% too narrow, by our tests, and can be under half the real one."]}, "run_times": {"this_property": ["r²SCAN single point with band energies, 7 runs (3 atoms, 6×6×6 k-mesh): from 6 s (bands at 45 k-points) to 11 s (bands at 320 k-points) on 4 vCPUs (AMD EPYC), summing to 58 s.", "BoltzTraP2, band interpolation and Boltzmann transport (3 atoms, 5 bands, 640 irreducible k-points): 52 s on 4 vCPUs (Intel Xeon).", "Together these used 7.3 vCPU-minutes."]}}